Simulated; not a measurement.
{"formula": "NiPdSn4", "space_group": "P4/mmm", "property": "relaxed structure and formation energy", "method": {"name": "r²SCAN", "program": "dft", "known_error": "On alloys and other crystals with few anions or none in our tests, it missed measured formation enthalpies by 0.05 eV per atom and volumes by 1.5% on average. Its competing phases and elements may have used any of our builds. Put on one zero, their energies agreed within 0.13 meV per atom in nine of ten, but about one magnetic run in fifty ended in another state."}, "notes": ["A learned potential took the relaxation's first steps, and DFT finished it. No distortion of lower symmetry was looked for, except any that an order of spins or orbitals brings, so the crystal may be unstable against one.", "The values with spin–orbit coupling rest on a further run, with no atom moved. All the others leave it out.", "The hull is built from a list of measured and predicted phases of these elements, in the same method. Most of those were relaxed by a learned potential and then loosely by DFT, which in a few left the potential's cell as it was.", "In our tests the cohesive energies of 22 transition metals missed by 0.4 eV per atom on average, and a compound carries its elements' errors in proportion.", "The states at the Fermi level are averaged over about 0.1 eV.", "Our list of phases has no other structure of this formula, so none was compared.", "r²SCAN puts grey tin, the reference for Sn, about 0.1 eV per atom too far below white tin, the metal (against the real difference in Mehl et al., arXiv:2010.07168). So a metal's formation energy can be about 0.1 eV too high for each Sn atom, as our fit to measured intermetallics also finds, with a wide scatter. That changes its energy above the hull only where elemental Sn is a competing phase."], "structure": {"cell": {"a": 4.48, "c": 6.397}, "sites": [["Ni", "1a", 0, 0, 0], ["Pd", "1d", 0.5, 0.5, 0.5], ["Sn", "4i", 0, 0.5, 0.2414]], "relaxed_in": "r²SCAN", "before_relaxation": {"source": "a calculated one from the Alexandria database", "space_group": "P4/mmm", "cell": {"a": 4.507, "c": 6.55}, "sites": [["Ni", "1a", 0, 0, 0], ["Pd", "1d", 0.5, 0.5, 0.5], ["Sn", "4i", 0, 0.5, 0.2401]]}}, "values": {"formation_energy_eV_per_atom": -0.225, "energy_above_hull_meV_per_atom": 14, "cohesive_energy_eV_per_atom": 3.86, "band_gap_eV": 0.0, "states_at_fermi_level_per_eV_per_atom": 0.37, "unenhanced_sommerfeld_coefficient_mJ_per_K2_per_mol_of_atoms": 0.86, "density_g_per_cm3": 8.28, "volume_Å3_per_atom": 21.4, "magnetic_order": "none", "formation_energy_with_spin_orbit_eV_per_atom": -0.22, "band_gap_with_spin_orbit_eV": 0.0, "states_at_fermi_level_with_spin_orbit_per_eV_per_atom": 0.37, "dimensions_of_bonding": 3, "is_polar": false, "nearest_neighbours_Å": {"Ni–Sn": 2.72, "Pd–Sn": 2.78}, "neighbours": {"Ni": "8 Sn at 2.72 Å [cube]", "Pd": "8 Sn at 2.78 Å [cube]", "Sn": "2 Ni at 2.72 Å, 2 Pd at 2.78 Å and 6 Sn (1 at 3.09, 4 at 3.17 and 1 at 3.31 Å)"}, "lowest_mixture_of_other_formulas": [{"formula": "PdSn2", "space_group": "Fm-3m", "share_of_atoms": 0.5, "formation_energy_eV_per_atom": -0.338, "structure_is_by_analogy": true}, {"formula": "NiSn", "space_group": "P6_3/mmc", "share_of_atoms": 0.333, "formation_energy_eV_per_atom": -0.21}, {"formula": "Sn", "share_of_atoms": 0.167}], "energy_above_that_mixture_meV_per_atom": 14}, "notes_on_the_results": {"notes": ["The formation energy is relative to ferromagnetic fcc Ni, fcc Pd (ferromagnetic in r²SCAN, unlike the real metal; the moments lower that metal by about 10 meV per Pd atom) and grey Sn.", "The PdSn₂ in the mixture lies 7 meV per atom below a measured form, which is in space group I4_1/acd (COD 1536200).", "The relaxed crystal is itself among the listed phases, one from Alexandria.", "No lower state came from starting with parallel or opposed spins."]}, "run_times": {"relaxation_and_ground_state": ["The learned potential PET-OMat, first guess at the structure, which DFT may not use (6 atoms): 13 s on 4 vCPUs (AMD EPYC).", "r²SCAN single point, 10 runs: from 5 s (6 atoms, 256 k-points, spin-polarised, light settings) to 33 s (12 atoms, 128 k-points, spin-polarised, light settings) on 4 vCPUs (AMD EPYC), summing to 2.4 min.", "r²SCAN relaxation (6 atoms, 294 k-points, 4 steps): 13 s on 4 vCPUs (AMD EPYC).", "r²SCAN relaxation (6 atoms, 640 k-points, 4 steps): 11 s on 16 vCPUs (AMD EPYC).", "r²SCAN single point with band energies (6 atoms, 360 k-points, bands at 186 k-points): 17 s on 4 vCPUs (AMD EPYC).", "r²SCAN single point with density of states (6 atoms, 245 k-points, 1,960-point k-mesh for the density of states): 12 s on 4 vCPUs (AMD EPYC).", "r²SCAN+SOC single point with density of states (6 atoms, 245 k-points, 1,960-point k-mesh for the density of states): 20 s on 16 vCPUs (AMD EPYC).", "Together these used 21 vCPU-minutes."]}}